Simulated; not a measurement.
{"formula": "MgCu5Zn2", "space_group": "P4/mmm", "property": "orbital make-up of the electronic states", "method": {"name": "r²SCAN, with Löwdin's projections of the states", "program": "our DFT code", "known_error": "In our tests on 61 crystals, our DFT code and VASP agreed within 0.05 eV on a centre and 1 point on a share nine times in ten, but another choice of orbitals often changes a share by 10 to 60% of itself, and typically moves a centre by 0.1 eV, or by 0.3 for an early metal's d and 0.7 for a metal's p."}, "notes": ["Our DFT code projects the states on free atoms' orbitals, made orthogonal by Löwdin's method, and our own script averages over energy, so counts and shares are approximate.", "A shell's centre is the mean energy of the middle 80% of its filled states, over all its element's atoms, and its marks are the means around their 10% and 90% points. Its count includes its share of the bonds, so a formally empty shell has one too.", "In our tests against measurement (in arXiv:1505.05245 and arXiv:2007.11150), r²SCAN put the d states of Zn and Cd 1.6 to 3.2 eV too high.", "Energies are from the Fermi level, and states are counted down to −12 eV, or −17 for Zn 3d. A shell may have gaps between its marks, so its centre is a mean and needn't be a level. Weight in a distant band can pull a mark far out, and the centre too.", "Densities of states are of both spins, and are converged to about 5%, except beside narrow peaks and in dips. Those at the Fermi level are averaged over about 0.1 eV, so beside a steep edge they take in its tail."], "caution": "Some of these results are doubtful; see the notes after them.", "structure": {"cell": {"a": 4.06, "c": 6.181}, "sites": [["Mg", "1a", 0, 0, 0], ["Cu", "1d", 0.5, 0.5, 0.5], ["Cu", "4i", 0, 0.5, 0.2658], ["Zn", "1b", 0, 0, 0.5], ["Zn", "1c", 0.5, 0.5, 0]], "relaxed_in": "r²SCAN", "starting_structure": "a calculated one from the Open Quantum Materials Database"}, "values": {"filled_shells": {"Cu 3d": {"electrons_per_atom": 9.8, "centre_eV": -3.21, "lower_mark_eV": -4.4, "upper_mark_eV": -2.2}, "Zn 3d": {"electrons_per_atom": 10.0, "centre_eV": -7.6, "lower_mark_eV": -7.8, "upper_mark_eV": -7.1}}, "states_at_the_fermi_level_per_eV_per_atom": 0.27, "mean_states_per_eV_per_atom_in_ranges_from_the_fermi_level": {"−1.5 to 0 eV": 0.33, "−0.3 to 0 eV": 0.29, "0 to 0.3 eV": 0.27, "0 to 1.5 eV": 0.23}, "shares_at_the_fermi_level_percent": {"Cu 3d": 19, "Zn 3d": 1, "the rest": 80}, "states_at_the_fermi_level_per_eV_per_atom_of_its_element": {"Cu 3d": 0.084, "Zn 3d": 0.007}}, "ground_state": {"method": "r²SCAN", "program": "our DFT code", "energy_above_hull_meV_per_atom": 55, "magnetic_order": "none"}, "notes_on_the_results": {"notes": ["Within 1.5 eV of the Fermi level the density of states, per eV and atom and averaged over about 0.1 eV, is highest (0.43) at the lower end of that range. Within 1.5 eV of the Fermi level it is lowest (0.18) at the upper end of that range.", "The rest of the states lies in shells that aren't named, such as most elements' outer s, or in no orbital, as between the atoms. At the Fermi level it is so large that the named shells are a poor description. Most metals' empty p shells aren't projected on, so their neighbours' counts and shares take in part of that weight."]}, "run_times": {"this_property": ["Our DFT code, r²SCAN single point with density of states (8 atoms, 486 k-points, 2,816-point k-mesh for the density of states): 42 s on 4 vCPUs (AMD EPYC)."]}}